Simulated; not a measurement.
{"guest": "Si", "face": "C49-TiSi₂(021)", "about": "Si in place of Ti, from the face inwards. That bears on whether it gathers at the face of a growing film of TiSi2, or is buried in it. The face was cut from the crystal with a = 3.54, b = 13.59, c = 3.57 Å, with Si outermost. By rev-vdW-DF2's static energies this ending would take up more Si even at the film's Si-poor limit, so the real face would probably be partly covered.", "method": "Plane-wave PAW DFT in VASP 6.6.1, with its usual datasets at 450 eV. rev-vdW-DF2 made the structures, from the proposals of the learned potential PET-MAD. RPBE, BEEF-vdW and r²SCAN+rVV10 are single points on those, with all lengths scaled to each one's own lattice. The face is an ideal one, in a small cell with no other defect, and energies are electronic unless they say otherwise. The slab is Ti24Si48, 11.8 Å thick with its lowest 24 atoms held, in a cell of 0.81 nm² by 25.3 Å. Its k-mesh is 2×2 shifted for structures and 4×4 shifted for energies, which are extrapolated from a Gaussian smearing of 0.2 eV, and have a dipole correction. The slab's runs have no spin, and each state was tested for a magnet from one start in rev-vdW-DF2. Against rev-vdW-DF2's, lengths are +0.8% in RPBE, -0.1% in BEEF-vdW, -0.4% in r²SCAN+rVV10. The guest is counted from solid Si, and the atom that it replaces from solid Ti, which needn't be in equilibrium with this compound.", "search": "One Ti atom was replaced in each of 4 of its planes. At each site, PET-MAD relaxed 32 starts up to 1.5 Å off the site, and DFT the lowest one or two that stayed within 2.4 Å of it and left the other atoms on theirs. Any structure in which whole planes of the film had slid was set aside, even if lower, since these values are for the unfaulted film. The guest may be lower between the atoms, on top of the face, or where a neighbour has filled the site, none of which is sought here, and nor is any barrier.", "known_errors": ["Our check against measurements, mostly quoted ones, had only lone atoms in pure metals, with no halogen and only two on a lattice site. It added the interstitials' zero-point energies. For the deepest H's energy against the enthalpy of solution in the bulk, in 14 cases (H), rev-vdW-DF2 was off by a mean 0.11 eV (24% of their mean size), and by 21% in the changes between them, which met our mark. The first figure is 42% in RPBE, 52% in BEEF-vdW and 23% in r²SCAN+rVV10. For the face's state against the deepest, beside the enthalpy of segregation, in 15 cases (C, S, Si and H), rev-vdW-DF2 was off by a mean 0.29 eV (23% of their mean size), and by 56% in the changes between them, which missed our mark. The first figure is 25% in RPBE, 25% in BEEF-vdW and 30% in r²SCAN+rVV10. Those on a lattice site were off by 0.70 eV (50%) and 0.75 eV (79%), against measurements that we had marked beforehand as weak.", "In random samples, the differences between a case's states and tops moved by a mean 0.01 eV (1% of their mean size) and at most 0.10 eV, in 174 cases, with two more k-points each way in rev-vdW-DF2. Lone atoms' formation energies then moved by a mean 0.01 eV (1% of their mean size) and at most 0.14 eV, in 171 cases. The Bader charges' grid wasn't tested.", "Our DFT code, a second code with its own datasets, differed on the energies between states and tops by a mean 0.02 eV (1% of their mean size) and at most 0.14 eV, in 122 cases, and in r²SCAN+rVV10 by a mean 0.02 eV (1% of their mean size) and at most 0.15 eV, in 122 cases. It didn't repeat the formation energies.", "On lattice sites, a larger slab moved those differences in rev-vdW-DF2 by a mean 0.11 eV (13% of their mean size) and at most 0.53 eV, in 18 cases, and the formation energies by a mean 0.09 eV (5% of their mean size) and at most 0.59 eV, in 20 cases.", "Between the atoms, a larger slab moved those differences in rev-vdW-DF2 by a mean 0.08 eV (4% of their mean size) and at most 0.37 eV, in 9 cases, and the formation energies by a mean 0.05 eV (4% of their mean size) and at most 0.20 eV, in 9 cases.", "With three times the starts, on the same potential, 1 of 119 states and 1 of 15 tops were new or over 0.05 eV lower."], "sites": [{"site_under_the_outermost_atoms_Å": 1.0, "the_guest_lies": "in the site", "formation_energy_eV": {"rev-vdW-DF2": 2.72, "RPBE": 2.63, "BEEF-vdW": 2.74, "r²SCAN+rVV10": 3.03, "range": "0.40 eV, 14% of their mean size", "signs": "agree"}, "in_rev-vdW-DF2": {"move_off_the_site_Å": 0.78, "height_over_the_clean_face's_outermost_atoms_Å": -0.67, "nearest_neighbours_Å": {"Si": [2.36, 2.5, 2.51, 2.54, 2.54, 2.74]}, "bader_charge_e": -0.1, "largest_move_of_a_film_atom_Å": 0.53, "it_and_its_neighbours_Å": "Si 0.00 0.00 -0.67; Si -1.90 1.31 -0.18; Si 0.00 2.21 -1.84; Si -2.07 -0.79 -1.84; Si 2.46 -0.10 -0.02; Si 0.95 -2.27 -0.02; Si -0.16 0.10 -3.41"}}, {"site_under_the_outermost_atoms_Å": 1.3, "the_guest_lies": "beside or over the vacancy, rather than in it", "formation_energy_eV": {"rev-vdW-DF2": 2.9, "RPBE": 2.84, "BEEF-vdW": 3.0, "r²SCAN+rVV10": 3.23, "range": "0.39 eV, 13% of their mean size", "signs": "agree"}, "in_rev-vdW-DF2": {"move_off_the_site_Å": 1.56, "height_over_the_clean_face's_outermost_atoms_Å": 0.23, "nearest_neighbours_Å": {"Si": [2.37, 2.39, 2.72, 2.85]}, "bader_charge_e": 0.07, "largest_move_of_a_film_atom_Å": 0.25, "it_and_its_neighbours_Å": "Si 0.00 0.00 0.23; Si -0.05 2.36 0.13; Si -2.22 -0.87 0.11; Si 2.64 0.28 -0.36; Si 0.61 -2.72 -0.37"}}, {"site_under_the_outermost_atoms_Å": 4.2, "the_guest_lies": "in the site", "formation_energy_eV": {"rev-vdW-DF2": 4.45, "RPBE": 4.29, "BEEF-vdW": 4.48, "r²SCAN+rVV10": 4.94, "range": "0.65 eV, 14% of their mean size", "signs": "agree"}, "in_rev-vdW-DF2": {"move_off_the_site_Å": 0.55, "height_over_the_clean_face's_outermost_atoms_Å": -3.8, "nearest_neighbours_Å": {"Si": [2.39, 2.4, 2.4, 2.63, 2.63, 2.83, 2.83, 2.89]}, "bader_charge_e": 0.09, "largest_move_of_a_film_atom_Å": 0.18, "it_and_its_neighbours_Å": "Si 0.00 0.00 -3.80; Si -1.95 1.35 -3.46; Si -0.84 -1.65 -2.26; Si 1.25 1.37 -2.27; Si -2.18 -0.69 -5.09; Si -0.12 2.29 -5.09; Si 0.46 -2.30 -5.37; Si 2.32 0.39 -5.37; Si -0.38 0.27 -6.65"}}, {"site_under_the_outermost_atoms_Å": 4.5, "outcome": "No minimum was found with the guest on that site. DFT's starts ended 2 with one of the film's atoms moved by over 1.5 Å."}], "run_times": ["rev-vdW-DF2 single points on a crystal at several volumes in VASP, 3 runs (2 to 6 atoms): 395 to 1,139 s each on 16 vCPUs (AMD EPYC).", "RPBE single points on a crystal at several volumes in VASP, 3 runs (2 to 6 atoms): 23 to 303 s each on 16 vCPUs (AMD EPYC, Intel Xeon).", "BEEF-vdW single points on a crystal at several volumes in VASP, 3 runs (2 to 6 atoms): 395 to 1,017 s each on 16 vCPUs (AMD EPYC).", "r²SCAN+rVV10 single points on a crystal at several volumes in VASP, 3 runs (2 to 6 atoms): 160 to 1,072 s each on 16 vCPUs (AMD EPYC).", "a search with the learned potential PET-MAD, 5 runs (72 atoms): 45 to 122 s each on 16 vCPUs (AMD EPYC, Intel Xeon).", "rev-vdW-DF2 relaxation of a slab in VASP, with the learned potential PET-MAD choosing the steps, 9 runs (72 atoms): 470 to 3,474 s each on 16 vCPUs (AMD EPYC, Intel Xeon).", "rev-vdW-DF2 single point on a slab in VASP, with Bader's charges by critic2, 5 runs (72 atoms): 658 to 993 s each on 16 vCPUs (AMD EPYC, Intel Xeon).", "RPBE, BEEF-vdW and r²SCAN+rVV10 single points on a slab in VASP, 4 runs (72 atoms): 4,184 to 5,591 s each on 16 vCPUs (AMD EPYC, Intel Xeon).", "rev-vdW-DF2 test for spin in VASP, 4 runs (72 atoms): 1,034 to 1,399 s each on 16 vCPUs (AMD EPYC, Intel Xeon)."]}